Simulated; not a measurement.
{"formula": "HfZrNi4In2", "space_group": "P-6m2", "property": "relaxed structure and formation energy", "method": {"name": "r²SCAN", "program": "dft", "known_error": "On alloys and other crystals with few anions or none in our tests, it missed measured formation enthalpies by 0.05 eV per atom and volumes by 1.5% on average. Its competing phases and elements may have used any of our builds. Put on one zero, their energies agreed within 0.13 meV per atom in nine of ten, but about one magnetic run in fifty ended in another state."}, "notes": ["A learned potential took the relaxation's first steps, and DFT finished it. No distortion of lower symmetry was looked for, except any that an order of spins or orbitals brings, so the crystal may be unstable against one.", "The values with spin–orbit coupling rest on a further run, with no atom moved. All the others leave it out.", "The hull is built from a list of measured and predicted phases of these elements, in the same method. Most of those were relaxed by a learned potential and then loosely by DFT, which in a few left the potential's cell as it was.", "In our tests the cohesive energies of 22 transition metals missed by 0.4 eV per atom on average, and a compound carries its elements' errors in proportion.", "The states at the Fermi level are averaged over about 0.1 eV.", "A label such as Ni1 counts that element's sites, in the structure's order.", "Our list of phases has no other structure of this formula, so none was compared."], "values": {"formation_energy_eV_per_atom": -0.418, "energy_above_hull_meV_per_atom": 40, "cohesive_energy_eV_per_atom": 4.85, "band_gap_eV": 0.0, "states_at_fermi_level_per_eV_per_atom": 0.6, "unenhanced_sommerfeld_coefficient_mJ_per_K2_per_mol_of_atoms": 1.42, "density_g_per_cm3": 9.66, "volume_Å3_per_atom": 15.77, "magnetic_order": "none", "formation_energy_with_spin_orbit_eV_per_atom": -0.421, "band_gap_with_spin_orbit_eV": 0.0, "states_at_fermi_level_with_spin_orbit_per_eV_per_atom": 0.61, "dimensions_of_bonding": 3, "is_polar": false, "nearest_neighbours_Å": {"Ni–Ni": 2.5, "Ni–In": 2.57, "Hf–Ni": 2.71, "Zr–Ni": 2.74}, "neighbours": {"Hf": "8 Ni (2 at 2.71 and 6 at 2.77 Å) and 6 In at 3.17 Å", "Zr": "8 Ni (2 at 2.74 and 6 at 2.78 Å) and 6 In at 3.18 Å", "Ni1": "4 Ni (1 at 2.55 and 3 at 2.87 Å), 3 In at 2.57 Å, 1 Hf at 2.71 Å and 3 Zr at 2.78 Å", "Ni2": "4 Ni (1 at 2.50 and 3 at 2.87 Å), 3 In at 2.57 Å, 1 Zr at 2.74 Å and 3 Hf at 2.77 Å", "In": "6 Ni at 2.57 Å, 3 Hf at 3.17 Å and 3 Zr at 3.18 Å"}, "shortest_distances_of_other_pairs_Å": {"In–In": 3.97}, "lowest_mixture_of_other_formulas": [{"formula": "HfNi3", "space_group": "P6_3/mmc", "share_of_atoms": 0.5, "formation_energy_eV_per_atom": -0.501}, {"formula": "Zr2NiIn5", "space_group": "P4_2/mnm", "share_of_atoms": 0.222, "formation_energy_eV_per_atom": -0.398, "structure_is_from": "the Materials Project"}, {"formula": "ZrNiIn", "space_group": "Pmma", "share_of_atoms": 0.208, "formation_energy_eV_per_atom": -0.497, "structure_is_from": "Alexandria"}, {"formula": "Ni2In3", "space_group": "P-3m1", "share_of_atoms": 0.069, "formation_energy_eV_per_atom": -0.223, "structure_is_from": "the Materials Project"}], "energy_above_that_mixture_meV_per_atom": 40}, "structure": {"cell": {"a": 4.274, "c": 7.975}, "sites": [["Hf", "1a", 0, 0, 0], ["Zr", "1d", "1/3", "2/3", 0.5], ["Ni", "2g", 0, 0, 0.34], ["Ni", "2h", "1/3", "2/3", 0.157], ["In", "2i", "2/3", "1/3", 0.2489]], "relaxed_in": "r²SCAN", "before_relaxation": {"source": "a calculated one from the Open Quantum Materials Database", "space_group": "P-6m2", "cell": {"a": 4.31, "c": 7.974}, "sites": [["Hf", "1a", 0, 0, 0], ["Zr", "1d", "1/3", "2/3", 0.5], ["Ni", "2g", 0, 0, 0.3406], ["Ni", "2h", "1/3", "2/3", 0.1558], ["In", "2i", "2/3", "1/3", 0.2494]]}}, "notes_on_the_results": {"notes": ["The formation energy is relative to hcp Hf, ω-Zr (lower in r²SCAN than its usual form), ferromagnetic fcc Ni and tetragonal In.", "No lower state came from starting with parallel spins."]}, "run_times": {"relaxation_and_ground_state": ["The learned potential PET-OMat, first guess at the structure, which DFT may not use (8 atoms): 9 s on 4 vCPUs (AMD EPYC).", "r²SCAN single point, 5 runs (8 atoms): from 9 s (320 k-points, light settings) to 20 s (1,008 k-points) on 4 vCPUs (AMD EPYC), summing to 71 s.", "r²SCAN relaxation (8 atoms, 405 k-points, 5 steps): 23 s on 4 vCPUs (AMD EPYC).", "r²SCAN single point with band energies (8 atoms, 405 k-points, bands at 155 k-points): 26 s on 4 vCPUs (AMD EPYC).", "r²SCAN single point with density of states (8 atoms, 196 k-points, 1,568-point k-mesh for the density of states): 17 s on 4 vCPUs (AMD EPYC).", "r²SCAN+SOC single point with density of states (8 atoms, 196 k-points, 1,568-point k-mesh for the density of states): 22 s on 16 vCPUs (AMD EPYC).", "Together these used 16 vCPU-minutes."]}}